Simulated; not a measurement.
{"material": "RhBi on AlGaN₂(000-1)", "family": "contacts to nitride semiconductors", "design": {"semiconductor": "AlGaN2", "face": "(000-1)", "contact": "RhBi"}, "name": "RhBi on AlGaN₂(000-1)", "semiconductor": "AlGaN2", "semiconductor_face": "(000-1)", "contact": "RhBi", "contact_structure": "relaxed from COD 9008914", "contact_space_group": "P6_3/mmc", "spin": "none, so any magnetic order is left out", "terminating_element": null, "segregated_element": null, "method": "Periodic cells of alternating semiconductor and contact, each with two interfaces and its own orientation of the contact, which takes the strain. The learned potential PET-MAD chose each cell's endings and arrangement. Our DFT code then relaxed all but the semiconductor's middle in r²SCAN (PAW, 480 eV). A barrier joins r²SCAN's Fermi level to the bulk's HSE06 band edges through the electrostatic potential in that middle, with spin–orbit coupling in the valence edge. It is the named face's, and the interface energy is the mean of that face's and the opposite one's. The interface energy is against the bulk semiconductor and the strained contact, whose strain energy is the learned potential's, at the chemical potentials given, which are in the middle of any range that is left free, and against the pure element for any added atoms. That with no reservoir has each cell at the potentials that favour it least, of those that the two crystals allow with the difference between the two mixed elements held as given. A relaxation has settled once its forces are under 0.12 eV/Å and the next step promises under 0.03 eV, or once they are under 0.35 eV/Å and two steps have gained under 0.03 eV.", "check_against_measurements": {"summary": "This method failed its comparison with measurements on such contacts. Against published electron barriers of 13 contacts on GaN and AlN, it was 1.16 eV off (root mean square), though studies of n-type and p-type layers differ by more than that among themselves. Within one study, the difference between two contacts was 1.00 eV off, which is worse than the 0.42 eV of predicting none. AlGaN₂, BN, most compounds and interface energies are unchecked. That comparison came before the search was made to favour stoichiometric faces, and a rerun of most of its cases was still worse than predicting none. The calculated gaps of GaN and AlN are 3.15 and 5.61 eV, against a measured 3.43 (Liu et al., MRS Proceedings) and 6.02 (Physical Review B 82, 075208, 2010). So these values are this method's, and aren't known to be a real contact's.", "properties": {}}, "notes": ["with one cell, the barrier is that of the arrangement found, and another search could give a different one", "across this face the ordered alloy is a stack of pure planes, and each face is tried with only three of its four endings, so which parent compound's layer the contact meets, and a surplus of up to a plane, needn't be a preference", "on this polar face the barrier is rough, as the potential's slope in the semiconductor's middle is followed in a straight line to the face", "every interface is clean and at 0 K; the search lets the outer 3 to 4 Å of each crystal mix, which for a reactive metal can take up most or all of the contact, as that may be only 11 Å thick", "the search is short and can miss the lowest arrangement, and the barriers have no image lowering or band bending", "the k-mesh is shifted to leave out the zone's centre, so states at a band's very edge aren't sampled; a negative barrier means that the Fermi level lies in the band, and its size is rough", "VASP supplied the band edges' small steps from the k-mesh to the true extrema, and the spin–orbit shift", "the two mixed elements' chemical potentials differ as the energies of formation of AlN and GaN do, or as nearly as the contact allows", "in choosing the cells, any more or less N than a stoichiometric face has was priced at whichever end of the semiconductor's range of chemical potentials favours it least", "AlGaN₂ is an ordered crystal, which stands for the alloy with equal parts", "the search could add or remove outer atoms, so the element that meets the contact needn't be the one that usually ends this face"], "electron_barrier_eV": 3.0, "hole_barrier_eV": 1.18, "hse06_band_gap_eV": 4.18, "interface_energy_J_per_m2": 2.29, "interface_energy_with_no_reservoir_J_per_m2": 2.37, "values_are": "means over the cells", "cells_without_a_result": 0, "barrier_standard_error_eV": 0.27, "barrier_standard_error_is": "from the 0.27 eV by which such a contact's cells usually scatter", "chemical_potentials_against_the_elements_eV": {"Al": -2.6, "Ga": -0.65, "N": -0.65, "Rh": -0.19, "Bi": -0.19}, "cells": [{"contact_face": "(0001)", "contact_strains_percent": [0.8, 0.8], "area_angstrom2": 60.0, "formula": "Al35Bi20Ga28N63Rh17", "electron_barrier_eV": 3.0, "hole_barrier_eV": 1.18, "interface_energy_J_per_m2": 2.29, "rough_electron_barrier_at_the_opposite_face_eV": 0.54, "k_mesh": [4, 4, 1], "largest_force_eV_per_angstrom": 0.029, "relaxation_settled": true, "thickest_mixed_layer_angstrom": 0.0, "contact_atoms": 37, "contact_atoms_over_3.6_angstrom_from_the_semiconductors": 28, "structure_from_the_learned_potential": {"lattice_angstrom": [[6.291, 5.448, 0.0], [-7.864, 2.724, 0.0], [-0.78, 3.203, 37.178]], "species": ["Bi", "Bi", "Bi", "Bi", "Rh", "Rh", "Rh", "Rh", "Bi", "Bi", "Bi", "Bi", "Al", "Al", "Al", "N", "N", "N", "N", "N", "N", "N", "Al", "Al", "Al", "Al", "Ga", "Ga", "Ga", "N", "N", "N", "Ga", "Ga", "N", "N", "N", "N", "Ga", "Ga", "Al", "Al", "Al", "Al", "Al", "Al", "Al", "N", "N", "N", "N", "N", "N", "N", "Ga", "Ga", "Ga", "Ga", "Ga", "Ga", "Ga", "N", "N", "N", "N", "N", "N", "N", "Al", "Al", "Al", "Al", "Al", "Al", "Al", "N", "N", "N", "N", "N", "N", "N", "Ga", "Ga", "Ga", "Ga", "Ga", "Ga", "Ga", "N", "N", "N", "N", "N", "N", "N", "Al", "Al", "Al", "Al", "Al", "Al", "Al", "N", "N", "N", "N", "N", "N", "N", "Ga", "Ga", "Ga", "Ga", "Ga", "Ga", "Ga", "N", "N", "N", "N", "N", "N", "N", "Al", "Al", "Al", "Al", "Al", "Al", "Al", "N", "N", "N", "N", "N", "N", "N", "Rh", "Bi", "Bi", "Bi", "Bi", "Rh", "Rh", "Rh", "Rh", "Bi", "Bi", "Bi", "Bi", "Rh", "Rh", "Rh", "Rh", "Bi", "Bi", "Bi", "Bi", "Rh", "Rh", "Rh", "Rh"], "cartesian_positions_angstrom": [[-3.952, 3.188, -15.889], [0.001, 1.799, -15.893], [-0.802, 5.847, -15.878], [3.182, 4.526, -15.877], [5.564, 4.985, -14.489], [2.325, 2.299, -14.496], [-1.601, 3.559, -14.489], [1.568, 6.343, -14.628], [-3.148, 5.43, -13.22], [0.743, 4.196, -13.078], [0.139, 8.134, -13.075], [3.839, 6.682, -13.08], [3.176, 5.492, -10.478], [-3.143, 5.445, -10.461], [-7.803, 2.718, -10.433], [-0.05, 3.602, -9.878], [-3.168, 3.609, -9.962], [3.144, 3.66, -9.961], [-1.541, 6.342, -9.962], [-1.52, 0.876, -9.88], [1.576, 6.354, -9.93], [-6.287, 3.688, -9.879], [-1.602, 2.675, -10.427], [1.55, 2.774, -10.435], [0.031, 5.399, -10.472], [-4.771, 2.722, -10.476], [-1.558, 0.897, -7.884], [3.145, 3.642, -7.924], [-1.561, 6.353, -7.923], [-1.587, 2.717, -7.283], [1.577, 2.739, -7.282], [0.004, 5.447, -7.294], [1.575, 6.356, -7.917], [-6.288, 3.648, -7.884], [-4.719, 2.722, -7.294], [-3.144, 5.447, -7.319], [6.304, 5.438, -7.282], [3.146, 5.449, -7.294], [-3.153, 3.624, -7.923], [-0.014, 3.624, -7.882], [-4.716, 2.722, -5.368], [-3.144, 5.447, -5.38], [-1.577, 2.723, -5.363], [0.001, 5.449, -5.369], [0.005, -0.005, -5.362], [1.577, 2.728, -5.361], [3.146, 5.447, -5.369], [-6.289, 3.632, -4.831], [3.151, 3.632, -4.831], [-3.148, 3.634, -4.832], [-1.574, 6.351, -4.831], [-1.571, 0.905, -4.831], [-0.001, 3.632, -4.832], [1.573, 6.354, -4.831], [-6.291, 3.632, -2.846], [3.145, 3.632, -2.846], [-3.145, 3.632, -2.846], [-1.573, 6.356, -2.846], [-1.573, 0.908, -2.846], [0.0, 3.632, -2.846], [1.573, 6.356, -2.846], [-4.718, 2.724, -2.178], [-3.145, 5.448, -2.178], [-1.573, 2.724, -2.178], [0.0, 5.448, -2.178], [0.0, 0.0, -2.178], [1.573, 2.724, -2.178], [3.145, 5.448, -2.178], [-4.718, 2.724, -0.286], [-3.145, 5.448, -0.286], [-1.573, 2.724, -0.286], [0.0, 5.448, -0.286], [0.0, 0.0, -0.286], [1.573, 2.724, -0.286], [3.145, 5.448, -0.286], [-6.291, 3.632, 0.286], [3.145, 3.632, 0.286], [-3.145, 3.632, 0.286], [-1.573, 6.356, 0.286], [-1.573, 0.908, 0.286], [0.0, 3.632, 0.286], [1.573, 6.356, 0.286], [-6.291, 3.632, 2.252], [3.145, 3.632, 2.252], [-3.145, 3.632, 2.252], [-1.573, 6.356, 2.252], [-1.573, 0.908, 2.252], [0.0, 3.632, 2.252], [1.573, 6.356, 2.252], [-4.718, 2.724, 2.919], [-3.145, 5.448, 2.919], [-1.573, 2.724, 2.919], [0.0, 5.448, 2.919], [0.0, 0.0, 2.919], [1.573, 2.724, 2.919], [3.145, 5.448, 2.919], [-4.714, 2.725, 4.818], [-3.144, 5.452, 4.815], [-1.571, 2.724, 4.812], [0.0, 5.446, 4.818], [-0.0, 0.002, 4.818], [1.576, 2.722, 4.815], [3.144, 5.447, 4.815], [-6.289, 3.632, 5.382], [3.146, 3.632, 5.394], [-3.138, 3.636, 5.387], [-1.573, 6.357, 5.382], [-1.58, 0.911, 5.387], [0.001, 3.624, 5.387], [1.573, 6.355, 5.381], [3.146, 3.633, 7.367], [-1.595, 0.915, 7.351], [0.006, 3.61, 7.351], [-3.128, 3.649, 7.351], [1.573, 6.357, 7.346], [-6.291, 3.632, 7.346], [-1.572, 6.357, 7.347], [0.001, 5.427, 7.974], [-0.02, 0.011, 7.974], [-4.7, 2.736, 7.973], [-3.137, 5.46, 8.027], [3.132, 5.451, 8.029], [1.578, 2.712, 8.028], [-1.572, 2.725, 8.052], [-3.112, 5.514, 9.937], [1.615, 2.664, 9.939], [3.074, 5.444, 9.94], [0.01, 5.438, 9.862], [-1.585, 8.169, 9.864], [-4.713, 2.738, 9.861], [-1.57, 2.724, 9.957], [-1.5, 6.384, 10.415], [-6.301, 3.554, 10.416], [1.511, 6.406, 10.416], [3.146, 3.632, 10.466], [-1.607, 0.895, 10.486], [-3.139, 3.669, 10.482], [0.03, 3.61, 10.486], [3.154, 3.633, 12.659], [-3.2, 4.225, 12.735], [4.236, 6.012, 12.741], [0.55, 3.395, 12.74], [0.011, 7.264, 12.358], [-2.131, 6.85, 14.086], [1.462, 5.63, 14.086], [-5.58, 3.872, 14.074], [-1.563, 2.73, 14.242], [3.158, 3.635, 15.426], [0.02, 0.89, 15.62], [-0.759, 5.024, 15.618], [-3.948, 2.277, 15.624], [1.609, 5.408, 16.992], [-2.402, 6.811, 16.994], [-1.566, 2.732, 17.035], [-5.474, 4.144, 16.969], [3.938, 5.9, 18.437], [0.004, 7.265, 18.385], [0.803, 3.185, 18.443], [-3.136, 4.545, 18.441], [1.572, 5.469, 19.828], [-2.348, 6.812, 19.832], [-1.554, 2.723, 19.84], [-5.498, 4.072, 19.776]]}, "structure_relaxed_in_r2scan": {"lattice_angstrom": [[6.291, 5.448, 0.0], [-7.864, 2.724, 0.0], [-0.792, 3.177, 37.101]], "species": ["Bi", "Bi", "Bi", "Bi", "Rh", "Rh", "Rh", "Rh", "Bi", "Bi", "Bi", "Bi", "Al", "Al", "Al", "N", "N", "N", "N", "N", "N", "N", "Al", "Al", "Al", "Al", "Ga", "Ga", "Ga", "N", "N", "N", "Ga", "Ga", "N", "N", "N", "N", "Ga", "Ga", "Al", "Al", "Al", "Al", "Al", "Al", "Al", "N", "N", "N", "N", "N", "N", "N", "Ga", "Ga", "Ga", "Ga", "Ga", "Ga", "Ga", "N", "N", "N", "N", "N", "N", "N", "Al", "Al", "Al", "Al", "Al", "Al", "Al", "N", "N", "N", "N", "N", "N", "N", "Ga", "Ga", "Ga", "Ga", "Ga", "Ga", "Ga", "N", "N", "N", "N", "N", "N", "N", "Al", "Al", "Al", "Al", "Al", "Al", "Al", "N", "N", "N", "N", "N", "N", "N", "Ga", "Ga", "Ga", "Ga", "Ga", "Ga", "Ga", "N", "N", "N", "N", "N", "N", "N", "Al", "Al", "Al", "Al", "Al", "Al", "Al", "N", "N", "N", "N", "N", "N", "N", "Rh", "Bi", "Bi", "Bi", "Bi", "Rh", "Rh", "Rh", "Rh", "Bi", "Bi", "Bi", "Bi", "Rh", "Rh", "Rh", "Rh", "Bi", "Bi", "Bi", "Bi", "Rh", "Rh", "Rh", "Rh"], "cartesian_positions_angstrom": [[-3.945, 3.206, -15.897], [0.006, 1.824, -15.873], [-0.796, 5.88, -15.84], [3.163, 4.542, -15.841], [5.519, 4.999, -14.461], [2.316, 2.292, -14.457], [-1.607, 3.588, -14.471], [1.557, 6.373, -14.577], [-3.151, 5.441, -13.219], [0.745, 4.206, -13.081], [0.098, 8.148, -13.058], [3.843, 6.731, -13.065], [3.171, 5.488, -10.512], [-3.144, 5.447, -10.48], [-7.791, 2.719, -10.466], [-0.064, 3.605, -9.885], [-3.169, 3.611, -9.945], [3.14, 3.658, -9.944], [-1.543, 6.345, -9.943], [-1.516, 0.864, -9.878], [1.576, 6.352, -9.918], [-6.28, 3.7, -9.876], [-1.614, 2.662, -10.478], [1.541, 2.785, -10.476], [0.028, 5.409, -10.515], [-4.768, 2.717, -10.504], [-1.554, 0.893, -7.911], [3.141, 3.641, -7.944], [-1.56, 6.353, -7.943], [-1.588, 2.713, -7.274], [1.572, 2.742, -7.272], [0.002, 5.444, -7.285], [1.574, 6.353, -7.936], [-6.286, 3.654, -7.909], [-4.72, 2.721, -7.284], [-3.145, 5.446, -7.307], [6.308, 5.437, -7.272], [3.148, 5.448, -7.283], [-3.153, 3.621, -7.944], [-0.021, 3.622, -7.915], [-4.717, 2.723, -5.377], [-3.145, 5.447, -5.387], [-1.577, 2.722, -5.371], [0.0, 5.447, -5.378], [0.004, -0.005, -5.37], [1.574, 2.729, -5.37], [3.146, 5.446, -5.377], [-6.289, 3.634, -4.819], [3.149, 3.632, -4.82], [-3.147, 3.634, -4.82], [-1.574, 6.352, -4.82], [-1.571, 0.905, -4.819], [-0.003, 3.632, -4.818], [1.573, 6.355, -4.82], [-6.291, 3.632, -2.846], [3.145, 3.632, -2.846], [-3.145, 3.632, -2.846], [-1.573, 6.356, -2.846], [-1.573, 0.908, -2.846], [0.0, 3.632, -2.846], [1.573, 6.356, -2.846], [-4.718, 2.724, -2.178], [-3.145, 5.448, -2.178], [-1.573, 2.724, -2.178], [0.0, 5.448, -2.178], [0.0, 0.0, -2.178], [1.573, 2.724, -2.178], [3.145, 5.448, -2.178], [-4.718, 2.724, -0.286], [-3.145, 5.448, -0.286], [-1.573, 2.724, -0.286], [0.0, 5.448, -0.286], [0.0, 0.0, -0.286], [1.573, 2.724, -0.286], [3.145, 5.448, -0.286], [-6.291, 3.632, 0.286], [3.145, 3.632, 0.286], [-3.145, 3.632, 0.286], [-1.573, 6.356, 0.286], [-1.573, 0.908, 0.286], [0.0, 3.632, 0.286], [1.573, 6.356, 0.286], [-6.291, 3.632, 2.252], [3.145, 3.632, 2.252], [-3.145, 3.632, 2.252], [-1.573, 6.356, 2.252], [-1.573, 0.908, 2.252], [0.0, 3.632, 2.252], [1.573, 6.356, 2.252], [-4.718, 2.724, 2.919], [-3.145, 5.448, 2.919], [-1.573, 2.724, 2.919], [0.0, 5.448, 2.919], [0.0, 0.0, 2.919], [1.573, 2.724, 2.919], [3.145, 5.448, 2.919], [-4.716, 2.725, 4.826], [-3.144, 5.451, 4.823], [-1.573, 2.725, 4.816], [-0.001, 5.446, 4.826], [-0.001, 0.003, 4.826], [1.574, 2.722, 4.823], [3.143, 5.449, 4.822], [-6.29, 3.633, 5.377], [3.145, 3.633, 5.385], [-3.137, 3.636, 5.38], [-1.573, 6.358, 5.377], [-1.58, 0.914, 5.381], [-0.002, 3.624, 5.381], [1.572, 6.356, 5.377], [3.145, 3.635, 7.364], [-1.592, 0.918, 7.355], [0.002, 3.612, 7.354], [-3.127, 3.645, 7.353], [1.571, 6.358, 7.354], [-6.29, 3.632, 7.354], [-1.571, 6.358, 7.354], [0.0, 5.426, 7.97], [-0.02, 0.012, 7.969], [-4.698, 2.737, 7.968], [-3.141, 5.456, 8.006], [3.137, 5.452, 8.011], [1.576, 2.718, 8.009], [-1.572, 2.725, 8.054], [-3.114, 5.517, 9.916], [1.614, 2.665, 9.921], [3.071, 5.445, 9.925], [0.009, 5.443, 9.871], [-1.583, 8.166, 9.869], [-4.718, 2.74, 9.868], [-1.57, 2.726, 9.974], [-1.51, 6.379, 10.404], [-6.303, 3.566, 10.402], [1.518, 6.405, 10.409], [3.146, 3.634, 10.437], [-1.613, 0.891, 10.494], [-3.138, 3.68, 10.489], [0.038, 3.606, 10.495], [3.15, 3.637, 12.643], [-3.193, 4.24, 12.722], [4.261, 5.998, 12.734], [0.554, 3.396, 12.735], [0.014, 7.271, 12.394], [-2.123, 6.859, 14.088], [1.387, 5.626, 14.078], [-5.539, 3.846, 14.057], [-1.575, 2.728, 14.218], [3.147, 3.638, 15.36], [0.026, 0.902, 15.595], [-0.772, 5.007, 15.619], [-3.929, 2.271, 15.614], [1.649, 5.387, 16.949], [-2.44, 6.81, 16.951], [-1.545, 2.731, 17.018], [-5.445, 4.176, 16.936], [3.935, 5.909, 18.415], [0.01, 7.273, 18.314], [0.8, 3.182, 18.436], [-3.131, 4.549, 18.418], [1.558, 5.494, 19.791], [-2.327, 6.826, 19.78], [-1.572, 2.716, 19.818], [-5.493, 4.054, 19.759]]}}], "notes_on_the_results": {"notes": ["the search could add or remove atoms at the chemical potentials given, as if from a reservoir, and the interface energy includes what that gained; had the two crystals been their only source, with pure elements left over or the alloy's proportions shifted, the same cells would give 2.37 J/m², or less if those elements reacted in turn"]}, "run_times": ["structure search with the learned potential PET-MAD (163 atoms): 1,074 s on 16 vCPUs (AMD EPYC).", "r²SCAN relaxation in our DFT code (163 atoms): 1,299 s on 16 vCPUs (Intel Xeon).", "r²SCAN single point in our DFT code (163 atoms): 1,132 s on 16 vCPUs (Intel Xeon)."]}